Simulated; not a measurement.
{"formula": "FrNaHgSe2", "space_group": "Cmme", "property": "electric field gradients and quadrupole couplings", "method": {"name": "r²SCAN+rVV10", "program": "dft", "known_error": "These runs use's own PAW data, which differ from the ground state's."}, "notes": ["The gradients are for atoms at rest. Vzz is the tensor's principal value of largest size. A coupling is the size of eQVzz/h, for the isotope's tabulated quadrupole moment Q (Stone, IAEA, INDC(NDS)-0833, 2021).", "Spin–orbit coupling is left out, which can move the gradients at and beside Hg. In our tests it moved some heavy elements' by next to nothing, and Bi's in Bi₂Se₃ by over half.", "We haven't compared a gradient at Fr and Hg with measurement, so the known error doesn't cover it.", "The remaining notes are on the crystal's structure and ground state.", "Nearly all the compounds of Fr from which the hull is built are copies of like elements' compounds, so a missing competing phase is likelier than usual.", "The gap in r²SCAN+rVV10 is typically 20 to 30% too narrow, by our tests."], "caution": "Some of these results are doubtful; see the notes after them.", "values": {"sites": {"Fr": {"Vzz_1e21_V_per_m2": -3.45, "asymmetry": 0.28}, "Na": {"Vzz_1e21_V_per_m2": -0.31, "asymmetry": 0.91, "isotope": "23Na", "quadrupole_coupling_size_MHz": 0.78, "highest_NQR_line_MHz": 0.441}, "Hg": {"Vzz_1e21_V_per_m2": -70.1, "asymmetry": 0.11, "Vzz_axis": "towards a neighbouring Se", "isotope": "201Hg", "quadrupole_coupling_size_MHz": 656, "highest_NQR_line_MHz": 329}, "Se": {"Vzz_1e21_V_per_m2": 35.1, "asymmetry": 0.02}}}, "structure": {"cell": {"a": 6.697, "b": 15.258, "c": 6.506}, "sites": [["Fr", "4g", 0, 0.25, 0.2624], ["Na", "4a", 0.25, 0, 0], ["Hg", "4d", 0, 0, 0.5], ["Se", "8m", 0, 0.116, 0.7601]], "relaxed_in": "r²SCAN+rVV10", "starting_structure": "a guess, made by putting other elements into another crystal's structure, with its cell estimated from like compounds, by learned potentials and a fit to DFT's volumes"}, "ground_state": {"method": "r²SCAN+rVV10", "program": "dft", "energy_above_hull_meV_per_atom": 0, "magnetic_order": "none"}, "notes_on_the_results": {"notes": ["Among the atoms of Hg, Vzz lies along 2 different directions.", "Where the asymmetry is near 1, Vzz's sign and axis say little."]}, "run_times": {"this_property": ["r²SCAN+rVV10 single point with electric field gradients (10 atoms, 120 k-points): 46 s on 4 vCPUs (Intel Xeon)."]}}